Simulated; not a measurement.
{"material": "amorphous SiO₂/largely crystalline HfO₂ with an oxide layer of 75% Lu and 25% Sc", "family": "dipole layers between amorphous silica and largely crystalline hafnia", "design": {"dopant": "Sc", "codopant": "Lu", "share": 75}, "added_cations_1e14_per_cm2": {"Lu": 5.44, "Sc": 1.81}, "method": "Learned potentials made this structure. NEP89 quenched the two films, and PET-MAD relaxed them, and then, with every mass set to 25 u, melted the middle of the stack at 5000 K, held it at 3200 K for 4.5 ps, cooled it to 1400 K in 9 ps and then to 100 K, and relaxed it. r²SCAN at 500 eV (PAW, Γ point, dipole correction) then relaxed it for up to 12 steps, towards 0.12 eV/Å. Atoms tagged 0 stayed where the potentials put them, and those tagged 2 moved as one body. The undoped stacks' and crystalline oxides' values were calculated beforehand in the DFT code, with the same PAW files. A threshold shift is the vacuum step of a blank, which is the same stack with a layer of HfO₂, less this stack's.", "check_against_measurements": "This method missed its check: for six elements, differences between mean shifts were 0.32 V off, where 0.25 was allowed and predicting no change gives 0.44. That supports a large change's direction, and not its size. The other quantities are unchecked. No measured shift was compared for Lu. Measured with Sc alone, in other stacks: −0.05 V for a whole film of its oxide, with fixed charge taken out (Adachi et al., ECS Transactions 11(4), 157, 2007).", "limits": "There is no silicon channel, gate metal or fixed charge, and the layer was put at the interface by hand. The potentials have no explicit long-range electrostatics. PET-MAD's energies favour large dipoles more than r²SCAN's do, so it probably exaggerates differences between layers. The slab's free faces can set its gap. The melt's height is fixed by an assumed volume for each oxide, which the added thickness mostly repeats.", "note": "This is one small glass. Its step scatters from glass to glass by 0.6 to 1.2 V, depending on the layer, so only the mean of many is a prediction. A state's shares are as the DFT code divides it among the atoms, and another division would give other shares.", "zero_of_the_shifts": "The blank only adds HfO₂ to HfO₂, which should shift nothing, yet its vacuum step lies 0.26 ± 0.05 V from that of the stack with no layer, for an unknown cause. So the zero of these shifts is unsure by about that much, and those from the blank were mostly more negative than the measured ones. This layer's mean shift is negative from the blank and positive from the stack with no layer, so the calculation doesn't show which way it moves a threshold.", "threshold_shift_of_all_cells_V": {"mean": -0.256, "standard_error": 0.078, "cells": 124, "mean_from_the_stack_with_no_layer": 0.012}, "r2SCAN": {"vacuum_step_hafnia_less_silica_eV": -2.01, "slab_gap_eV": 3.893, "highest_filled_state_shares": {"O": 0.89, "Si": 0.0, "Hf": 0.03, "Lu": 0.07, "Sc": 0.0}, "lowest_empty_state_shares": {"O": 0.4, "Si": 0.0, "Hf": 0.6, "Lu": 0.0, "Sc": 0.0}, "threshold_shift_V": 0.388, "largest_force_left_eV_per_angstrom": 0.082, "dopants": {"Lu": {"effective_coordination_number": 5.21, "oxygen_bond_angstrom": 2.204, "share_of_its_oxygens_on_Si": 0.23, "share_of_its_oxygens_on_Hf": 0.81}, "Sc": {"effective_coordination_number": 4.94, "oxygen_bond_angstrom": 2.085, "share_of_its_oxygens_on_Si": 0.5, "share_of_its_oxygens_on_Hf": 0.6}}, "Si_O_Si_bridges": 43, "oxygens_on_one_Si": 10, "O_O_bonds": 0}, "structure_from_the_learned_potentials": {"cell_angstrom": [10.5, 10.5, 29.0], "elements": "O Si O Si O O O Si Si Si Si O O O O O O O Si O O O O O O O O Si Si O O O Si Si Si Si O O O O O Si O Si Si O O Si O O O Si Si Si O O Si O O O O O O O O O O Si Si O O Si O O O O Hf O Hf O Hf O O O O O O O Hf O O O O Hf O Hf Hf Hf Hf Hf O O O O O O O O Hf Hf O O O O O O O O Hf Hf O O Hf O Hf O O Hf O Hf O Hf O O Hf O Hf O Hf Hf O Hf O O O O Lu O Lu Sc O Lu O O O Lu O Lu O O Sc O O Lu", "tags": "11100011011101111000110011011101001011001111000111100000000100000100000112211211111112122112122122112222121111211122211212222222211211212212112211111111111111111111", "positions_angstrom": [[8.313, 6.227, 16.186], [3.527, 2.431, 12.476], [6.343, 2.515, 9.86], [8.991, 2.382, 6.534], [5.299, 9.043, 7.434], [9.316, 6.219, 5.448], [8.578, 1.242, 10.301], [9.046, 2.082, 11.657], [4.609, 7.704, 8.017], [0.343, 4.528, 10.618], [6.213, 2.131, 11.425], [1.67, 10.366, 10.266], [9.418, 9.768, 7.796], [9.416, 1.256, 12.964], [9.671, 5.36, 9.803], [5.09, 3.038, 12.21], [4.279, 5.12, 9.803], [3.86, 3.095, 8.322], [1.38, 1.75, 6.893], [6.755, 5.609, 5.441], [8.087, 3.301, 14.976], [4.922, 7.594, 9.595], [10.026, 8.776, 5.447], [5.055, 3.831, 6.182], [3.757, 1.234, 13.607], [7.578, 2.82, 12.107], [8.08, 2.36, 7.888], [5.412, 6.184, 10.279], [0.373, 6.053, 13.402], [2.356, 7.95, 11.217], [10.437, 7.407, 7.646], [10.168, 3.117, 11.095], [5.292, 5.45, 6.114], [2.692, 6.386, 6.465], [2.67, 0.944, 9.645], [8.342, 5.941, 9.074], [6.93, 5.673, 9.912], [9.628, 7.04, 13.41], [0.071, 2.704, 6.807], [8.96, 0.892, 5.83], [1.752, 4.294, 9.791], [2.228, 8.21, 12.86], [0.608, 5.372, 11.957], [1.133, 9.041, 10.947], [9.948, 10.167, 6.298], [8.339, 5.241, 7.633], [8.464, 3.611, 5.615], [7.472, 1.574, 9.146], [6.242, 8.057, 13.717], [0.942, 9.241, 12.58], [2.763, 3.653, 13.157], [4.161, 2.634, 6.8], [5.199, 0.071, 7.948], [8.218, 5.172, 6.014], [0.951, 0.298, 6.295], [2.693, 2.35, 6.128], [10.4, 7.28, 6.015], [2.547, 5.174, 7.558], [3.906, 0.121, 8.927], [10.372, 8.557, 10.057], [8.208, 7.57, 8.915], [5.4, 6.366, 7.481], [3.919, 6.022, 5.431], [6.625, 0.3, 8.656], [1.715, 1.569, 8.457], [3.109, 1.866, 10.958], [4.995, 1.237, 6.822], [9.597, 8.398, 8.646], [3.162, 4.442, 8.886], [3.12, 7.67, 7.359], [1.366, 6.71, 5.614], [5.637, 6.553, 13.417], [5.238, 1.3, 17.61], [1.862, 9.678, 23.565], [1.863, 6.18, 23.569], [2.501, 4.088, 18.568], [4.199, 4.64, 19.423], [1.86, 2.678, 23.565], [6.72, 2.711, 18.377], [2.323, 9.003, 16.424], [4.174, 0.773, 19.391], [0.258, 6.029, 19.923], [5.189, 2.657, 19.879], [0.154, 4.556, 17.686], [0.404, 7.727, 18.018], [4.267, 4.43, 21.555], [1.774, 6.889, 13.685], [9.516, 4.436, 21.554], [3.013, 7.929, 23.14], [2.652, 2.703, 16.062], [4.865, 3.571, 15.158], [9.52, 7.928, 21.556], [3.087, 9.449, 19.408], [3.009, 0.929, 23.138], [6.788, 0.931, 21.752], [9.391, 4.4, 15.948], [0.427, 9.678, 22.035], [5.678, 6.18, 22.04], [1.582, 6.03, 18.066], [4.487, 7.997, 19.399], [9.513, 0.935, 21.553], [1.542, 4.43, 21.751], [9.553, 9.682, 23.503], [9.551, 2.683, 23.505], [5.534, 6.258, 19.909], [9.555, 6.18, 23.511], [7.87, 8.328, 18.276], [0.158, 2.676, 19.772], [9.432, 7.765, 19.391], [9.378, 4.386, 19.437], [6.792, 4.432, 21.749], [8.26, 6.059, 19.496], [8.06, 2.741, 19.882], [2.687, 6.158, 16.415], [4.263, 0.93, 21.555], [7.114, 6.18, 23.568], [4.304, 9.681, 23.513], [7.827, 0.963, 18.034], [4.41, 1.65, 15.613], [8.258, 0.931, 23.137], [10.284, 9.685, 19.861], [4.304, 6.178, 23.508], [8.263, 7.929, 23.139], [1.547, 7.93, 21.749], [3.009, 4.428, 23.139], [7.111, 2.682, 23.566], [6.794, 7.929, 21.751], [5.674, 2.681, 22.039], [7.113, 9.679, 23.566], [9.374, 1.062, 19.402], [10.272, 2.542, 16.057], [5.675, 9.679, 22.04], [5.171, 7.824, 17.433], [5.581, 9.75, 19.801], [0.424, 2.68, 22.036], [3.1, 6.489, 19.287], [8.261, 4.431, 23.139], [1.538, 0.929, 21.748], [1.269, 2.599, 17.529], [0.426, 6.181, 22.039], [8.053, 9.69, 15.479], [3.78, 8.043, 15.716], [4.269, 7.936, 21.558], [4.301, 2.68, 23.508], [8.127, 4.062, 17.726], [6.83, 5.54, 13.789], [8.173, 7.668, 14.658], [5.551, 4.424, 17.988], [1.405, 9.722, 18.126], [6.467, 3.555, 13.945], [3.508, 8.777, 13.66], [5.386, 10.103, 13.51], [5.226, 6.404, 11.863], [6.011, 0.596, 11.764], [2.55, 1.242, 18.421], [8.772, 1.252, 14.947], [6.29, 1.399, 14.67], [6.944, 6.198, 17.853], [0.335, 5.011, 14.653], [0.101, 0.871, 17.86], [3.093, 4.613, 14.911], [4.398, 6.309, 14.457], [4.871, 9.895, 15.687], [6.698, 9.804, 17.145]]}, "structure_after_r2SCAN": {"cell_angstrom": [10.5, 10.5, 29.0], "elements": "O Si O Si O O O Si Si Si Si O O O O O O O Si O O O O O O O O Si Si O O O Si Si Si Si O O O O O Si O Si Si O O Si O O O Si Si Si O O Si O O O O O O O O O O Si Si O O Si O O O O Hf O Hf O Hf O O O O O O O Hf O O O O Hf O Hf Hf Hf Hf Hf O O O O O O O O Hf Hf O O O O O O O O Hf Hf O O Hf O Hf O O Hf O Hf O Hf O O Hf O Hf O Hf Hf O Hf O O O O Lu O Lu Sc O Lu O O O Lu O Lu O O Sc O O Lu", "tags": "11100011011101111000110011011101001011001111000111100000000100000100000112211211111112122112122122112222121111211122211212222222211211212212112211111111111111111111", "positions_angstrom": [[8.418, 6.167, 16.01], [3.56, 2.392, 12.391], [6.377, 2.544, 9.8], [8.991, 2.382, 6.534], [5.299, 9.043, 7.434], [9.316, 6.219, 5.448], [8.61, 1.192, 10.239], [9.084, 2.031, 11.578], [4.609, 7.704, 8.017], [0.354, 4.499, 10.561], [6.24, 2.116, 11.342], [1.653, 10.358, 10.221], [9.418, 9.768, 7.796], [9.476, 1.174, 12.855], [9.674, 5.358, 9.794], [5.122, 3.004, 12.139], [4.277, 5.122, 9.788], [3.86, 3.095, 8.322], [1.38, 1.75, 6.893], [6.755, 5.609, 5.441], [8.179, 3.226, 14.796], [4.941, 7.597, 9.59], [10.026, 8.776, 5.447], [5.055, 3.831, 6.182], [3.811, 1.165, 13.476], [7.619, 2.762, 12.034], [8.08, 2.36, 7.888], [5.425, 6.168, 10.231], [0.512, 6.042, 13.298], [2.36, 7.907, 11.06], [10.437, 7.407, 7.646], [10.18, 3.093, 11.042], [5.292, 5.45, 6.114], [2.692, 6.386, 6.465], [2.665, 0.932, 9.617], [8.342, 5.941, 9.074], [6.936, 5.649, 9.893], [9.793, 7.058, 13.274], [0.071, 2.704, 6.807], [8.96, 0.892, 5.83], [1.751, 4.25, 9.745], [2.344, 8.163, 12.701], [0.7, 5.331, 11.878], [1.143, 9.027, 10.893], [9.948, 10.167, 6.298], [8.339, 5.241, 7.633], [8.464, 3.611, 5.615], [7.485, 1.558, 9.119], [6.34, 8.0, 13.591], [1.069, 9.218, 12.534], [2.79, 3.61, 13.06], [4.161, 2.634, 6.8], [5.199, 0.071, 7.948], [8.218, 5.172, 6.014], [0.951, 0.298, 6.295], [2.693, 2.35, 6.128], [10.4, 7.28, 6.015], [2.547, 5.174, 7.558], [3.906, 0.121, 8.927], [10.343, 8.554, 10.068], [8.208, 7.57, 8.915], [5.4, 6.366, 7.481], [3.919, 6.022, 5.431], [6.625, 0.3, 8.656], [1.715, 1.569, 8.457], [3.118, 1.859, 10.897], [4.995, 1.237, 6.822], [9.597, 8.398, 8.646], [3.162, 4.442, 8.886], [3.12, 7.67, 7.359], [1.366, 6.71, 5.614], [5.737, 6.495, 13.319], [5.302, 1.191, 17.399], [1.906, 9.571, 23.275], [1.907, 6.073, 23.279], [2.546, 3.992, 18.329], [4.251, 4.536, 19.148], [1.904, 2.571, 23.276], [6.776, 2.618, 18.119], [2.329, 8.922, 16.102], [4.219, 0.662, 19.124], [0.305, 5.933, 19.655], [5.243, 2.559, 19.612], [0.207, 4.471, 17.463], [0.45, 7.625, 17.742], [4.311, 4.323, 21.266], [1.934, 6.849, 13.557], [9.561, 4.329, 21.264], [3.057, 7.822, 22.851], [2.724, 2.649, 15.868], [4.94, 3.492, 15.013], [9.564, 7.821, 21.266], [3.133, 9.335, 19.114], [3.053, 0.822, 22.848], [6.832, 0.824, 21.462], [9.462, 4.35, 15.739], [0.471, 9.571, 21.746], [5.722, 6.073, 21.75], [1.628, 5.939, 17.837], [4.523, 7.887, 19.124], [9.558, 0.828, 21.263], [1.586, 4.323, 21.461], [9.597, 9.575, 23.214], [9.595, 2.576, 23.215], [5.593, 6.155, 19.626], [9.599, 6.073, 23.221], [7.904, 8.252, 18.055], [0.21, 2.559, 19.476], [9.475, 7.669, 19.113], [9.419, 4.29, 19.168], [6.836, 4.324, 21.46], [8.315, 5.962, 19.239], [8.109, 2.628, 19.618], [2.77, 6.1, 16.236], [4.307, 0.823, 21.265], [7.158, 6.073, 23.278], [4.348, 9.574, 23.223], [7.897, 0.902, 17.716], [4.46, 1.574, 15.433], [8.303, 0.824, 22.847], [10.341, 9.586, 19.579], [4.348, 6.07, 23.219], [8.307, 7.822, 22.85], [1.591, 7.822, 21.46], [3.054, 4.321, 22.85], [7.155, 2.575, 23.277], [6.838, 7.822, 21.461], [5.718, 2.574, 21.749], [7.157, 9.572, 23.276], [9.428, 0.954, 19.102], [10.369, 2.502, 15.833], [5.719, 9.572, 21.75], [5.232, 7.72, 17.185], [5.627, 9.643, 19.522], [0.468, 2.573, 21.746], [3.146, 6.38, 19.058], [8.305, 4.324, 22.849], [1.582, 0.822, 21.459], [1.323, 2.512, 17.296], [0.47, 6.074, 21.75], [8.109, 9.609, 15.303], [3.838, 7.966, 15.492], [4.313, 7.828, 21.268], [4.345, 2.572, 23.218], [8.174, 3.978, 17.481], [6.949, 5.494, 13.65], [8.287, 7.609, 14.494], [5.595, 4.323, 17.718], [1.451, 9.612, 17.826], [6.544, 3.5, 13.82], [3.666, 8.707, 13.435], [5.499, 10.042, 13.357], [5.236, 6.354, 11.81], [6.048, 0.572, 11.622], [2.599, 1.126, 18.152], [8.843, 1.169, 14.845], [6.366, 1.331, 14.536], [6.974, 6.11, 17.615], [0.458, 5.007, 14.546], [0.131, 0.754, 17.552], [3.186, 4.544, 14.786], [4.52, 6.23, 14.364], [4.92, 9.822, 15.511], [6.723, 9.722, 16.923]]}, "run_times": ["melt and quench of 2 cells with the learned potential PET-MAD, 64 runs (164 atoms): 2,024 to 5,140 s each on 4 vCPUs (AMD EPYC, Intel Xeon).", "r²SCAN relaxation, 128 runs (164 atoms): 130 to 1,020 s each on 16 vCPUs (AMD EPYC, Intel Xeon).", "HSE06 single point, 4 runs (164 atoms): 425 to 596 s each on 16 vCPUs (AMD EPYC)."]}